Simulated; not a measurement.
{"formula": "NbPt2", "space_group": "Immm", "property": "shifts of the vibrations at Γ with pressure", "method": {"name": "harmonic modes at Γ, from force constants by perturbation theory in r²SCAN, in cells with 2% less and more volume, with the shape and atoms relaxed", "program": "The DFT code, with our own scripts for the modes and their slopes", "known_error": "In our only test on a metal, Sb, the slope was nearly twice the measured one, while in 14 insulators without moments, half of 62 measured slopes, all under 10 cm⁻¹ per GPa, were met within 0.4."}, "notes": ["A Grüneisen parameter is −d ln ν/d ln V, and a slope is that times the frequency over the bulk modulus, both at zero pressure and 0 K.", "In our tests, two codes' Grüneisen parameters differed by up to 0.15 for lines above 170 cm⁻¹, and mostly by up to 0.4 for those from 90 to 150, and none under 90 was compared. For a line near 90 cm⁻¹ that pressure softens fast, they were −5.9 and −4.4.", "The k-points can move a metal's low modes far: in our tests a denser mesh raised one by half in one metal, and made a large imaginary one real in another.", "The values leave out spin–orbit coupling."], "caution": "Some of these results are doubtful; see the notes after them.", "values": {"highest_mode_slope_cm-1_per_GPa": 1.9, "highest_mode_gruneisen_parameter": 2.61, "least_gruneisen_parameter_of_modes_from_50_cm-1": 2.2, "modes": [{"frequency_cm-1": 106, "symmetry": "B2g", "allowed_in": "Raman", "gruneisen_parameter": 2.3, "slope_cm-1_per_GPa": 0.9, "kinetic_energy_and_motion": "Pt 100%"}, {"frequency_cm-1": 139, "symmetry": "B3u", "allowed_in": "infrared", "gruneisen_parameter": 2.2, "slope_cm-1_per_GPa": 1.2, "kinetic_energy_and_motion": "Nb 81%, Pt 19%"}, {"frequency_cm-1": 147, "symmetry": "B3g", "allowed_in": "Raman", "gruneisen_parameter": 2.9, "slope_cm-1_per_GPa": 1.6, "kinetic_energy_and_motion": "Pt 100%"}, {"frequency_cm-1": 164, "symmetry": "Ag", "allowed_in": "Raman", "gruneisen_parameter": 2.2, "slope_cm-1_per_GPa": 1.4, "kinetic_energy_and_motion": "Pt 100%"}, {"frequency_cm-1": 178, "symmetry": "B1u", "allowed_in": "infrared", "gruneisen_parameter": 2.98, "slope_cm-1_per_GPa": 2.0, "kinetic_energy_and_motion": "Nb 81%, Pt 19%"}, {"frequency_cm-1": 195, "symmetry": "B2u", "allowed_in": "infrared", "gruneisen_parameter": 2.61, "slope_cm-1_per_GPa": 1.9, "kinetic_energy_and_motion": "Nb 81%, Pt 19%"}], "bulk_modulus_GPa": 261, "percent_change_of_axes_for_1_percent_of_volume": {"a": 0.39, "b": 0.24, "c": 0.37}}, "structure": {"cell": {"a": 2.808, "b": 3.969, "c": 8.519}, "sites": [["Nb", "2a", 0, 0, 0], ["Pt", "4i", 0, 0, 0.3356]], "relaxed_in": "r²SCAN", "starting_structure": "a measured one from the Crystallography Open Database"}, "ground_state": {"method": "r²SCAN", "program": "dft", "energy_above_hull_meV_per_atom": 0, "magnetic_order": "none"}, "notes_on_the_results": {"notes": ["If it's really a metal, free electrons largely hide the infrared lines.", "A separate calculation of its harmonic spectrum, by frozen waves, found no imaginary mode at its own wavevectors.", "The remaining notes are on the crystal's structure and ground state.", "Learned potentials relaxed some other structures of this formula and put them higher, and DFT didn't calculate them, so one may still be lower."]}, "run_times": {"this_property": ["r²SCAN relaxation in a fixed cell, 8 runs (3 atoms, 4,608 k-points): from 6 s (1 step) to 29 s (3 steps) on 16 vCPUs, summing to 2.1 min.", "r²SCAN DFPT Γ-point phonons with their ground state, 3 runs (3 atoms, 4,320 k-points): 3.7 to 4.8 min each on 16 vCPUs (Intel Xeon), summing to 13 min.", "Together these used 4.0 vCPU-hours."]}}